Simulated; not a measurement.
{"formula": "Sr4N2HBr", "space_group": "R-3m", "property": "lattice thermal conductivity", "of": {"temperature_K": 600}, "method": {"name": "the phonons' Boltzmann equation with three-phonon, four-phonon and isotope scattering, and wave-like tunnelling between branches, on forces from r²SCAN", "program": "The DFT code, phono3py 4.13 and FourPhonon 1.3, with our own scripts for the force constants", "known_error": "In our tests near 300 K, some in PBEsol, crystals that were too anharmonic for this method or had imaginary modes came out at 0.3 to 4 times the measured value."}, "notes": ["The crystal is taken as perfectly ordered, and any mixing of its elements on one kind of site, as in a solid solution, would usually lower the conductivity, and greatly if their masses differ widely.", "An element's sites are numbered in the order in which the structure lists them.", "Wavevectors q are in the reciprocal axes of the conventional cell.", "The remaining notes are on the crystal's structure and ground state.", "The gap in r²SCAN is typically 20 to 30% too narrow, by our tests."], "caution": "Some of these results are doubtful; see the notes after them.", "values": {"conductivity_W_per_m_K": null}, "structure": {"cell": {"a": 3.873, "c": 40.898}, "sites": [["Sr", "6c", 0, 0, 0.1091], ["Sr", "6c", 0, 0, 0.3768], ["N", "6c", 0, 0, 0.257], ["H", "3a", 0, 0, 0], ["Br", "3b", 0, 0, 0.5]], "relaxed_in": "r²SCAN", "starting_structure": "a calculated one, made by putting other elements into a structure from the Materials Project or the Crystallography Open Database and relaxing it with the learned potential PET-OMat"}, "ground_state": {"method": "r²SCAN", "program": "dft", "energy_above_hull_meV_per_atom": 4, "magnetic_order": "none"}, "notes_on_the_results": {"notes": ["The conductivity isn't settled, since at 600 K the calculated widths of its phonons are on average 8.7% of their frequencies, and we trust this perturbation theory only up to 8%. The fitted force constants give no imaginary phonon.", "The solution itself came to 1.94 W/(m K), as a mean over directions. That and the figures below may be far off, and count as no values. In our tests, crystals that were too anharmonic mostly came out at 0.4 to 0.9 times their measured conductivities, but CuI at 4 times. The force constants were fitted to the forces in 108 randomly displaced supercells, with Born charges found by perturbation theory with r²SCAN.", "By direction, the solution came to 2.48 W/(m K) in the plane of a and b, and 0.85 along c.", "The heat capacity is 1.80 MJ/(m³ K). In displacements as large as classical thermal motion's, the cubic forces are 24% of the harmonic ones. The strongest bonds set that figure, which says little of a loosely held atom. Over all the modes, most of which carry little heat, the phonons' widths are on average 8.7% of their frequencies. Four-phonon collisions make 16% of the scattering of those that carry the heat.", "Half of the heat is carried by phonons below 66 cm⁻¹, and nine tenths below 146, in a spectrum that reaches 822 and whose widest gap runs from 206 to 249. Half is carried by free paths of over 6.7 nm, in modes that hold 3.1% of the heat capacity. Half is carried by phonons that are faster than 2.2 km/s, and half by those that live longer than 3.3 ps. These medians follow whichever modes still carry the heat, so more scattering can raise them. Those figures are of the mean over directions. In the worst one, half of the heat is carried by modes that hold 0.14% of the heat capacity, and the carriers' velocities have a median component that way of 1.7 km/s, and their lifetimes a median of 16 ps. In the best, those are 2.8%, 1.7 km/s and 2.9 ps.", "By frequency, in steps of 50 cm⁻¹ from zero, the shares of the heat are 37, 39, 14, 3, 0 and 1%, with 5% above 300. By branch, counted from the lowest at each wavevector, the first 6 carry 17, 19, 20, 7, 8 and 5%, and the other 18 together 24%.", "These are the 8 modes with the largest shares of the heat on this mesh of 1,521 wavevectors, each with its number of equivalent wavevectors, its frequency, speed and lifetime, and their joint share: branch 3 at q = (1/13, 0, 0), ×6, 36 cm⁻¹, 4.5 km/s, 12 ps, 3.0%; branch 3 at q = (1/13, 0, 1/3), ×6, 37 cm⁻¹, 4.4 km/s, 14 ps, 3.0%; branch 3 at q = (0, 0, 1/3), ×2, 11 cm⁻¹, 4.1 km/s, 120 ps, 2.2%; branch 2 at q = (0, 1/13, 1/3), ×6, 22 cm⁻¹, 2.7 km/s, 23 ps, 1.8%; branch 3 at q = (0, 1/13, 1/3), ×6, 38 cm⁻¹, 4.4 km/s, 7.6 ps, 1.6%; branch 2 at q = (1/13, 0, 0), ×6, 22 cm⁻¹, 2.7 km/s, 16 ps, 1.5%; branch 3 at q = (1/13, 0, 2/3), ×6, 40 cm⁻¹, 3.9 km/s, 11 ps, 1.4%; branch 2 at q = (0, 1/13, 2/3), ×6, 25 cm⁻¹, 2.5 km/s, 20 ps, 1.1%. The modes nearest Γ also stand for the longer waves that the mesh misses, so their shares, and those of the lowest frequencies, depend on the mesh. The four-phonon rates are sampled at random, so the lifetime and share of a mode that is scattered mostly that way can be far off.", "It would be 21% higher without four-phonon scattering, the same with one isotope of each element, and 3% lower by relaxation times, which treat every collision as resisting the flow. Tunnelling between modes gives 13% of it, or 0.26 W/(m K), which is left out of the shares of the heat above. Our own correction for the longest sound waves, which phono3py's mesh samples poorly, gives 5% of the conductivity. In grains of 100 nm, whose walls scatter every phonon, it is 1.70 W/(m K), or 88% as much. That includes 0.26 W/(m K) of tunnelling, which was calculated again with the walls' scattering added to the modes' widths. Of the heat in those grains, tunnelling aside, half is carried below 73 cm⁻¹ and nine tenths below 155, and the lowest three branches carry 51%. With tunnelling, the conductivity within such a grain is 2.22 W/(m K) along a, 2.22 along b and 0.65 along c. Tunnelling isn't calculated again for the mean values without four-phonon scattering and with one isotope of each element, but is held at 0.26 W/(m K).", "By the fitted force constants, the lowest optical mode at Γ is 43 cm⁻¹, moving the atoms mostly perpendicular to c, with 94% of its kinetic energy on Sr (50% on Sr2 and 44% on Sr1); and the lowest mode of the waves that double the cell, at q = (0, 0, 3/2), is 26 cm⁻¹, moving the atoms mostly perpendicular to c, with 72% of its kinetic energy on Sr (40% on Sr1 and 32% on Sr2) and 23% on Br. Under 40 cm⁻¹ the fit can be off by tens of cm⁻¹, and can hide a weak instability. A mode can be low because its atoms are heavy, so these shares needn't show which atom is held most loosely.", "At 600 K its phonons are strongly damped. Heat then also shifts their frequencies, which is left out, and can change the value by a third or more. Hydrogen's zero-point motion is large, and its effect on the force constants is left out. In our test, r²SCAN gave LiH 1.5 times its measured conductivity, and NaH 3 times a pressed pellet's.", "A separate calculation of its harmonic spectrum, by frozen waves, found no imaginary mode at its own wavevectors."]}, "run_times": {"this_property": ["Drawing of randomly displaced supercells: 1 s on 4 vCPUs (AMD EPYC).", "r²SCAN single point, 110 runs: from 5 s (24 atoms, 4 k-points) to 31 s (40 atoms, 4 k-points) on 4 vCPUs, summing to 26 min.", "r²SCAN single point, 2 runs (40 atoms, 10 k-points): 11 to 13 s each on 16 vCPUs (Intel Xeon).", "r²SCAN DFPT permittivity and Born charges with their ground state (8 atoms, 100 k-points, further k-points of its own for the field's response): 14 s on 16 vCPUs (Intel Xeon).", "phono3py and FourPhonon, phonon Boltzmann transport with three-phonon scattering and randomly sampled four-phonon processes, after a fit of force constants to given forces (8 atoms, 1,521 three-phonon q-points): 2.0 min on 16 vCPUs (AMD EPYC).", "Together these used 2.5 vCPU-hours."]}}